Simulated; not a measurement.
{"formula": "NaCuZrS3", "space_group": "Cmcm", "property": "point defect", "of": {"defect": "F on S's site", "site": ["S", "8f", 0, 0.3693, 0.5604]}, "method": {"name": "HSE06 supercell at one k-point, with the atoms held where r²SCAN left them after a search in PBEsol, and corrected for its size", "program": "VASP 6.6.1, with our DFT code for the band gap and the permittivities, and pydefect 0.10.1 for the correction"}, "notes": ["Charges from +1 to −1 were calculated, in a supercell of 60 atoms whose images lie 9.8 Å apart. There, at one mean-value k-point, away from Γ, VASP relaxed eleven defect structures with PBEsol, and then, with r²SCAN, the best at each charge that the defect held. A relaxation stops, often at its first step in the second functional, once it is predicted to gain under 4 meV more in the first or 8 meV in the second, and that gain is counted. One that runs out of steps may have up to 50 meV left. The size correction (after Kumagai and Oba) uses a static permittivity of 10 to 69 by axis. Of two sites it is on the one that is lowest at a charge of +1, by 0.30 eV in PBEsol. Its other charges were started only there, and on another site its levels may differ.", "Only the nearest neighbours are listed, so longer bonds may be left out.", "A shallow level's depth isn't the hybrid's own, since the model takes its mass and permittivity from the study in r²SCAN.", "The remaining notes are on the crystal's structure and ground state.", "r²SCAN puts Cu's and Ag's filled d levels too high, so such a compound's gap is typically 0.6 to 1.1 eV too narrow, and can close."], "caution": "Some of these results are doubtful; see the notes after them.", "structure": {"cell": {"a": 3.704, "b": 12.969, "c": 9.782}, "sites": [["Na", "4c", 0, 0.2501, 0.25], ["Cu", "4c", 0, 0.5302, 0.25], ["Zr", "4a", 0, 0, 0], ["S", "4c", 0, 0.9229, 0.25], ["S", "8f", 0, 0.3693, 0.5604]], "relaxed_in": "r²SCAN", "starting_structure": "a calculated one from the Materials Project"}, "values": {"host_band_gap_eV": 1.4, "stable_charges": [1, 0], "further_charges_may_be_stable": true, "transition_levels": [{"charges": "+1/0", "above_valence_band_eV": 1.39, "below_conduction_band_eV": 0.01, "kind": "shallow donor"}]}, "ground_state": {"method": "r²SCAN", "program": "our DFT code", "energy_above_hull_meV_per_atom": 0, "magnetic_order": "none"}, "notes_on_the_results": {"notes": ["VASP then ran HSE06 on two of the defect's structures and on the perfect cell, with the atoms held. Those are the states that were stable in r²SCAN or might become so, and the hybrid hasn't tested any other charge. The valence-band top is the perfect cell's highest level, moved by r²SCAN's step from its k-point to the true top, and the gap of 1.4 eV is HSE06's by our DFT code.", "As the Fermi level rises through the gap, the defect's charge goes from +1 to 0. (+1/0) is shallow: no deeper state of its electron was found, and a hydrogen-like model with a calculated band mass of 0.71 free-electron masses binds it by roughly 0.01 eV. No negative state was found to be stable in the gap (but no starting structure put a second electron into the first one's distortion).", "Counting from the valence-band top, the study from r²SCAN's energies, in the same gap, has (+1/0) at 1.25 eV. That study's energy at a charge of 0 isn't plain r²SCAN's, whose self-interaction tends to spread a carrier. The trapped electron's energy is taken from its orbital, as calculated in the same structure without that carrier. Not all of that study's levels are settled.", "At a charge of +1, it has 2 Zr at 2.24 Å and 1 Cu at 2.54 Å, where S had 1 Cu at 2.27 Å, 2 Zr at 2.58 Å and 2 Na at 3.04 Å (of which 2 Na are now 3.84 Å away), and lies 0.7 Å off the site.", "At a charge of −1 the extra electrons spread widely from each of the search's usual starting structures that settled in PBEsol, whose conduction band lies too low. So four distorted starting structures were relaxed again at a k-point where that band lies 0.12 eV higher. None gave a settled structure with those electrons localised in the gap. A DX centre isn't ruled out."], "on_the_method": {"known_error": "Twenty donors' levels were 0.13 eV from measured ones on average, but the eight deeper than 0.1 eV were 0.3 off and the worst 1.2."}}, "run_times": {"this_property": ["Our DFT code, r²SCAN single point (12 atoms, 48 k-points): 5 s on 4 vCPUs (AMD EPYC).", "Our DFT code, HSE06 single point with band energies (12 atoms, 96 k-points, bands at 1 k-point): 95 s on 16 vCPUs (AMD EPYC).", "Our DFT code, r²SCAN single point with band energies (12 atoms, 96 k-points, bands at 4 k-points): 12 s on 4 vCPUs (AMD EPYC).", "Our DFT code, r²SCAN DFPT Γ-point phonons, permittivity and Born charges with their ground state (12 atoms, 120 k-points, 675-point k-mesh for the density and further k-points of its own for the field's response): 2.2 min on 16 vCPUs (AMD EPYC).", "pydefect, finite-size charge corrections, 14 runs: 2 to 5 s each on 4 vCPUs (AMD EPYC), summing to 45 s.", "Its runs, timed or not, include those on the perfect crystal, and the semilocal search for the defect's structures."]}}